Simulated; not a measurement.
{"formula": "VPt14Zn", "space_group": "P4/mmm", "property": "a calculation that gave no result", "of": {"calculation": "a calculation of field gradients", "settings": {"element": "Pt", "spin_orbit": false}}, "method": {"name": "a calculation of field gradients, for the crystal as relaxed in r²SCAN", "program": "dft"}, "notes": ["The remaining notes are on the crystal's structure and ground state.", "r²SCAN can give a metal moments that are too large, or that the real one lacks, and can choose the wrong order."], "structure": {"cell": {"a": 5.515, "c": 7.892}, "sites": [["V", "1a", 0, 0, 0], ["Pt", "1b", 0, 0, 0.5], ["Pt", "1d", 0.5, 0.5, 0.5], ["Pt", "2e", 0, 0.5, 0.5], ["Pt", "2f", 0, 0.5, 0], ["Pt", "8r", 0.2482, 0.2482, 0.2416], ["Zn", "1c", 0.5, 0.5, 0]], "relaxed_in": "r²SCAN", "starting_structure": "a calculated one from the Alexandria database"}, "ground_state": {"method": "r²SCAN", "program": "dft", "energy_above_hull_meV_per_atom": 26, "magnetic_order": "antiferromagnetic"}, "notes_on_the_results": {"notes": ["The electrons settled in another state when they were calculated again."]}, "run_times": {"this_calculation": ["r²SCAN single point with electric field gradients, 3 runs (32 atoms, 200 k-points, spin-polarised, 800 eV cutoff): 4.7 to 8.3 min each on 16 vCPUs (Intel Xeon), summing to 19 min."]}}